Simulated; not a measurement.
{"formula": "Rb2Rh3Se4", "space_group": "Fmmm", "property": "electric field gradients and quadrupole couplings", "method": {"name": "r²SCAN+rVV10", "program": "dft", "known_error": "In our tests on 74 crystals, none a known magnet or with a U, 83 quadrupole couplings lay typically 10% from the measured ones, but small ones can be far off, and in four salts with nearly degenerate d orbitals Fe's Mössbauer splittings were mostly 1.6 to 3 times too large."}, "notes": ["The gradients are for atoms at rest. Vzz is the tensor's principal value of largest size. A coupling is the size of eQVzz/h, for the isotope's tabulated quadrupole moment Q (Stone, IAEA, INDC(NDS)-0833, 2021). A site's number counts its element's sites in the structure's order.", "The gradients are those of the magnetic state, whose order, uneven filling of the orbitals or slight distortion can give a site a gradient or an asymmetry that the structure's symmetry forbids. Where it makes a site's atoms differ, the largest is given. An NQR line leaves out the hyperfine field of that order, which would split it.", "The remaining notes are on the crystal's structure and ground state.", "Without a U, the gap in r²SCAN+rVV10 of a compound with moments on an open d shell can be several times too narrow.", "r²SCAN+rVV10 can choose the wrong magnetic order, or give one to a crystal that really has none."], "caution": "Some of these results are doubtful; see the notes after them.", "structure": {"cell": {"a": 6.139, "b": 10.605, "c": 13.929}, "sites": [["Rb", "8i", 0, 0, 0.3493], ["Rh", "4a", 0, 0, 0], ["Rh", "8e", 0.25, 0.25, 0], ["Se", "16m", 0, 0.1666, 0.1212]], "relaxed_in": "r²SCAN+rVV10", "starting_structure": "a calculated one from the Alexandria database"}, "values": {"sites": {"Rb": {"Vzz_1e21_V_per_m2": -2.41, "asymmetry": 0.64, "Vzz_axis": "along b (towards a neighbouring Se)", "isotope": "87Rb", "quadrupole_coupling_size_MHz": 7.78, "highest_NQR_line_MHz": 4.15}, "Rh1": {"Vzz_1e21_V_per_m2": 5.04, "asymmetry": 0.97}, "Rh2": {"Vzz_1e21_V_per_m2": 5.69, "asymmetry": 0.45}, "Se": {"Vzz_1e21_V_per_m2": -8.3, "asymmetry": 0.08}}}, "ground_state": {"method": "r²SCAN+rVV10", "program": "dft", "energy_above_hull_meV_per_atom": 27, "magnetic_order": "antiferromagnetic"}, "notes_on_the_results": {"notes": ["Where the asymmetry is near 1, Vzz's sign and axis say little.", "The remaining notes are on the crystal's structure and ground state.", "The ground state leaves out spin–orbit coupling, which is strong on Rh, and can change or remove the moments, and with them the order and any gap."]}, "run_times": {"this_property": ["r²SCAN+rVV10 single point with electric field gradients (18 atoms, 96 k-points, spin-polarised): 17 s on 16 vCPUs (AMD EPYC)."]}}